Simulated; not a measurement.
{"formula": "Tb5Tl3", "space_group": "I4/mcm", "property": "relaxed structure and formation energy", "method": {"name": "r²SCAN", "program": "our DFT code", "known_error": "On compounds of trivalent lanthanides with 4f in the core in our tests, it missed measured volumes by 1.5% and five formation enthalpies by 0.1 eV per atom on average. Its competing phases and elements may have used any of our builds. Put on one zero, their energies agreed within 0.13 meV per atom in nine of ten, but about one magnetic run in fifty ended in another state."}, "notes": ["A learned potential took the relaxation's first steps, and DFT finished it. No distortion of lower symmetry was looked for, except any that an order of spins or orbitals brings, so the crystal may be unstable against one.", "The values with spin–orbit coupling rest on a further run, with no atom moved and the spins started along c. All the others leave it out. In our tests on six compounds, our DFT code and VASP differed by 0.01 eV per atom on average in the coupling's effect on the formation energy. The coupling's change in the states at the Fermi level is from a coarse mesh of k-points, which in our tests left it up to 0.06 per eV per atom off.", "The hull is built from a list of measured and predicted phases of these elements, in the same method. Most of those were relaxed by a learned potential and then loosely by DFT, which in a few left the potential's cell as it was.", "The states at the Fermi level are averaged over about 0.1 eV.", "A label such as Tb1 counts that element's sites, in the structure's order.", "The relaxed crystal is itself among the listed phases, one from the Materials Project.", "Tb is calculated as trivalent, with its 4f electrons held in the core, so their moment and levels are left out. Its PAW file is pslibrary's, regenerated with an added f projector that was set by agreement with VASP.", "Its values with spin–orbit coupling are our DFT code's without it, plus the changes that VASP finds in r²SCAN, since our DFT code can't add it with our PAW files that hold 4f electrons in the core."], "caution": "Some of these results are doubtful; see the notes after them.", "values": {"formation_energy_eV_per_atom": -0.451, "energy_above_hull_meV_per_atom": 5, "band_gap_eV": 0.0, "states_at_fermi_level_per_eV_per_atom": 0.5, "unenhanced_sommerfeld_coefficient_mJ_per_K2_per_mol_of_atoms": 1.18, "density_g_per_cm3": 10.24, "volume_Å3_per_atom": 28.54, "magnetic_order_without_4f_moments": "ferromagnetic", "kind_of_order_is_decided_in_this_method": true, "net_moment_without_4f_moments_μB_per_formula_unit": 1.11, "formation_energy_with_spin_orbit_eV_per_atom": -0.488, "band_gap_with_spin_orbit_eV": 0.0, "states_at_fermi_level_with_spin_orbit_per_eV_per_atom": 0.53, "dimensions_of_bonding": 3, "is_polar": false, "nearest_neighbours_Å": {"Tb–Tb": 3.12, "Tl–Tl": 3.12, "Tb–Tl": 3.15}, "neighbours": {"Tb1": "10 Tb (2 at 3.12 and 8 at 3.90 Å) and 4 Tl at 3.15 Å", "Tb2": "6 Tl at 3.18 to 3.58 Å and 9 Tb at 3.42 to 3.98 Å", "Tl1": "2 Tl at 3.12 Å and 8 Tb at 3.21 Å", "Tl2": "10 Tb at 3.15 to 3.58 Å"}, "lowest_mixture_of_other_formulas": [{"formula": "Tb3Tl2", "space_group": "I4/mcm", "share_of_atoms": 0.938, "formation_energy_eV_per_atom": -0.487, "structure_is_by_analogy": true}, {"formula": "Tb", "share_of_atoms": 0.062}], "energy_above_that_mixture_meV_per_atom": 5}, "measured": ["Measured on Tb5Tl3 (P63/mcm): volume 28.78 Å³/atom (diffraction)."], "structure": {"cell": {"a": 12.106, "c": 6.231}, "sites": [["Tb", "4b", 0, 0.5, 0.25], ["Tb", "16k", 0.0836, 0.2167, 0], ["Tl", "4a", 0, 0, 0.25], ["Tl", "8h", 0.1597, 0.6597, 0]], "relaxed_in": "r²SCAN", "before_relaxation": {"source": "a calculated one from the Materials Project", "space_group": "I4/mcm", "cell": {"a": 12.214, "c": 6.229}, "sites": [["Tb", "4b", 0, 0.5, 0.25], ["Tb", "16k", 0.0828, 0.2171, 0], ["Tl", "4a", 0, 0, 0.25], ["Tl", "8h", 0.1614, 0.6614, 0]]}}, "notes_on_the_results": {"notes": ["Its only moments lie outside the 4f shells of Tb. The real crystal's order would be set by the 4f moments, which are left out.", "The formation energy is relative to hcp Tb (with weak ferromagnetic 5d moments in r²SCAN; another order or stacking of that metal may lie slightly lower) and hcp Tl.", "Another structure of this formula, a measured one (COD 1527378) in space group P6_3/mcm, lies 14 meV per atom above the crystal.", "Formation energies here have false steps from one lanthanide to the next. The energy above the hull mostly cancels these steps. These calculations overstate the lanthanides' contraction.", "DFT often gives a metal weak moments, outside its 4f shells, that the real one lacks, so this one's may not be real. In the real crystal, ordered 4f spins can induce such weak moments, and set their order.", "Its lanthanide's own metal may have a lower magnetic order or stacking than we have counted, which could raise the energy above the hull slightly."]}, "run_times": {"relaxation_and_ground_state": ["Our DFT code, r²SCAN single point, 11 runs: from 13 s (16 atoms, 81 k-points, light settings) to 5.6 min (16 atoms, 81 k-points, spin-polarised, light settings) on 4 vCPUs, summing to 17 min.", "Our DFT code, r²SCAN single point (16 atoms, 192 k-points): 17 s on 16 vCPUs (Intel Xeon).", "Our DFT code, r²SCAN relaxation (16 atoms, 81 k-points, spin-polarised, 4 steps): 20 s on 16 vCPUs (AMD EPYC).", "Our DFT code, r²SCAN relaxation (16 atoms, 81 k-points, 5 steps): 25 s on 4 vCPUs (Intel Xeon 6975P-C).", "Our DFT code, r²SCAN single point with band energies (16 atoms, 192 k-points, bands at 82 k-points, spin-polarised): 4.4 min on 4 vCPUs (Intel Xeon 6975P-C)."]}}